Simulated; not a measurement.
{"formula": "Ba5Nb4O15", "space_group": "P-3m1", "property": "the gap's shift by zero-point motion and by warming, and its slope", "method": {"name": "the gap with temperature, starting from the crystal as relaxed in r²SCAN", "program": "VASP 6.6.1; our DFT code; the learned potential PET-OMAD; the learned potential PET-MAD", "settings": {"functional": "r2SCAN"}, "run_in": "r²SCAN", "by_quantity": ["band gap: r²SCAN's gap plus its shift to 300 K, by r²SCAN's harmonic phonons, and in part a learned potential's expansion of a structure that it relaxed and DFT didn't", "slope of the gap with temperature, zero-point shift of the gap: r²SCAN's harmonic phonons, and in part a learned potential's expansion of a structure that it relaxed and DFT didn't"], "in_general": "Second-order perturbation theory (Allen, Heine and Cardona, non-adiabatic) shifts the ground state's band edges by PBEsol's or r²SCAN's harmonic phonons, corrected for long polar waves. Thermal expansion comes from a learned potential, which relaxes the crystal itself, and its effect from the ground state's method. Anharmonicity, spin–orbit coupling and excitons are omitted. PBE's zero-point shifts mostly lie within 25% of measured ones (Miglio and others, 2020), and slopes are usually too gentle. A run that names no functional takes r²SCAN where the tool allows that for the crystal, and otherwise PBEsol. In our tests on 15 crystals, r²SCAN's zero-point shifts were 40% over measured ones at the median. PBEsol's shifts are ABINIT's or Quantum ESPRESSO 7.5's, with our own pseudopotentials. r²SCAN's are VASP's, from displaced supercells. Our scripts join the sums and work out α, the expansion, supercells' force constants and, outside ABINIT, the longest waves."}, "caution": "Some of these results are doubtful; see the notes after them.", "values": {"zero-point_shift_of_the_gap_with_r²SCAN's_phonons_in_meV": -528, "shift_of_the_gap_at_300_K_from_the_static_crystal's_with_r²SCAN's_phonons_in_meV": -600, "change_of_the_gap_with_temperature_near_300_K_with_r²SCAN's_phonons_in_meV/K": -0.529, "change_of_the_gap_with_temperature_near_300_K_at_a_fixed_lattice_with_r²SCAN's_phonons_in_meV/K": -0.486, "zero-point_shift_of_the_gap_at_a_fixed_lattice_with_r²SCAN's_phonons_in_meV": -523, "shift_of_the_gap_at_300_K_at_a_fixed_lattice_with_r²SCAN's_phonons_in_meV": -590, "band_gap_at_300_K_with_r²SCAN's_phonons_in_eV": 2.61, "Fröhlich_coupling_α_of_the_more_strongly_coupled_carrier_with_r²SCAN's_phonons": 7.2}, "structure": {"cell": {"a": 5.811, "c": 11.821}, "sites": [["Ba", "1a", 0, 0, 0], ["Ba", "2d", "1/3", "2/3", 0.2083], ["Ba", "2d", "1/3", "2/3", 0.5708], ["Nb", "2c", 0, 0, 0.317], ["Nb", "2d", "1/3", "2/3", 0.8948], ["O", "3e", 0.5, 0, 0], ["O", "6i", 0.1634, 0.8366, 0.3871], ["O", "6i", 0.1696, 0.8304, 0.8082]], "relaxed_in": "r²SCAN", "starting_structure": "a measured one from the Crystallography Open Database"}, "notes_on_the_results": {"notes": ["The gap with temperature, by the non-adiabatic theory of Allen, Heine and Cardona in VASP, with r²SCAN's electrons and harmonic phonons in the ground state's own cell. Between the ground state's band edges this calculation has a gap of 3.20 eV.", "At a fixed lattice, zero-point motion moves the valence edge (at A) by +297 meV and the conduction edge (at Γ) by −226, and so the gap by −523. At 300 K these are +347, −243 and −590 meV.", "For comparison, the long-range field of polar phonons alone would bind a hole by 446 meV (α = 7.2, with ⟨√m⟩² = 5.6 electron masses), and an electron by 219 meV (α = 3.5, with ⟨√m⟩² = 1.3 electron masses). That is Fröhlich's αħω, with ε∞ = 4.6, an ε₀ of about 74, which is too large to be sure of, and a mean polar phonon of 62 meV. The Born charges and ε∞ are by perturbation theory in our DFT code, with r²SCAN.", "The phonons' mean energy is 38 meV. The atoms' root mean square displacements along one axis at 0 and 300 K are, in pm: O 6.0 and 9.1; Nb 3.2 and 6.1; Ba 3.6 and 8.2.", "The thermal expansion is by the quasi-harmonic approximation to first order, in the learned potential PET-OMAD, on a structure that the potential relaxed and DFT didn't. Put on the ground state's own cell, it changes the volume by +0.66% at 0 K and +1.49% at 300 K, by which temperature it has changed a by +0.43% and c by +0.62%. In r²SCAN that moves the gap by −5 and −10 meV, with a slope of −0.043 meV/K near 300 K. A second learned potential, PET-MAD, gives its own expansion, likewise of a structure that it relaxed, by which the gap in r²SCAN moves by −4 and −8 meV, with a slope of −0.034 meV/K. Such potentials' expansions are typically 10 to 20% off measurement, and they often err on which axis expands more.", "In all, the gap lies −528 meV from the static crystal's at 0 K, and −600 meV at 300 K. Near 300 K it changes by −0.529 meV/K: −0.486 by vibrations and −0.043 by expansion. With r²SCAN's static gap of 3.21 eV, that leaves 2.61 eV at 300 K.", "The phonons were calculated in one supercell, of 72 atoms and with one wave vector for its electrons, and interpolated to a mesh of 14×14×8, with a correction for longer polar waves. Halving that mesh moves the shifts at 0 and 300 K by 13 and 13 meV, and the slope by 0.03 meV/K. Another valley lies close to the valence edge, and may shift differently. A hole couples so strongly that it may well trap itself, which this theory leaves out. The sum's broadening, of 20 meV, makes the polar phonons' part of the slope a tenth or two too steep."], "on_the_method": {"caveats": ["Another valley lies close to the valence edge, and may shift differently. A hole couples so strongly that it may well trap itself, which this theory leaves out.", "A second learned potential, PET-MAD, gives its own expansion, likewise of a structure that it relaxed, by which the gap in r²SCAN moves by −4 and −8 meV, with a slope of −0.034 meV/K. Such potentials' expansions are typically 10 to 20% off measurement, and they often err on which axis expands more."]}}, "run_times": {"this_calculation": ["Our DFT code, r²SCAN single point (24 atoms, 36 k-points): 10 s on 4 vCPUs (AMD EPYC).", "Our DFT code, r²SCAN single point, 7 runs (24 atoms, 196 k-points): 5 to 8 s each on 16 vCPUs, summing to 41 s.", "Our DFT code, r²SCAN DFPT permittivity and Born charges with their ground state (24 atoms, 36 k-points, 48-point k-mesh for the field's response in a reduced basis): 1.7 min on 16 vCPUs (AMD EPYC).", "The learned potential PET-OMAD, relaxation, and quasi-harmonic phonons in supercells (24-atom unit cell): 2.3 min on 4 vCPUs (AMD EPYC).", "Our DFT code, r²SCAN single point with band energies, 7 runs (24 atoms, 36 k-points, bands at 43 k-points): 6 to 16 s each on 16 vCPUs, summing to 66 s.", "Our DFT code, r²SCAN single point with band energies, 2 runs (24 atoms, 36 k-points, bands at 15 k-points): 24 to 30 s each on 4 vCPUs (Intel Xeon).", "The learned potential PET-MAD, relaxation, and quasi-harmonic phonons in supercells (24-atom unit cell): 4.6 min on 4 vCPUs (AMD EPYC)."]}}